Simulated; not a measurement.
{"formula": "Gd3CdAlS7", "space_group": "P6_3", "property": "refractive index and optical absorption", "method": {"name": "r²SCAN by independent particles, moved to HSE06's gap, without excitons, local fields, phonons or spin–orbit coupling", "program": "dft", "known_error": "We have no test on magnets, and in our tests on 54 other crystals with direct gaps over 1.2 eV, it missed the refractive index measured below the gap by 3% on average."}, "notes": ["In a magnet one shift for all transitions is crude, and those within an ion's own shell, which colour many such crystals, are missing. r²SCAN misplaces the f levels of Gd, so the transitions from or to them are unreliable.", "The onsets share the error of HSE06's gap. In our tests on 150 semiconductors to which it gave 1 to 4 eV, HSE06 missed the measured gap by 0.3 eV on average, and was up to about 1 eV too narrow in ionic ones.", "Coordinates of k are in the reciprocal axes of the conventional cell.", "The remaining notes are on the crystal's structure and ground state.", "The gap in r²SCAN is typically 20 to 30% too narrow, by our tests.", "r²SCAN can choose the wrong magnetic order, or give one to a crystal that really has none."], "caution": "The crystal's structure or ground state is in some doubt; see the notes after the results.", "structure": {"cell": {"a": 9.806, "c": 6.263}, "sites": [["Gd", "6c", 0.1525, 0.3818, 0], ["Cd", "2a", 0, 0, 0.316], ["Al", "2b", "1/3", "2/3", 0.4234], ["S", "2b", "1/3", "2/3", 0.7835], ["S", "6c", 0.0957, 0.5734, 0.2683], ["S", "6c", 0.1104, 0.2556, 0.5837]], "relaxed_in": "r²SCAN", "starting_structure": "a calculated one from the Materials Project"}, "values": {"refractive_index_at_long_wavelengths": 2.5, "electronic_permittivity": 6.26, "refractive_index_at_589_nm": 2.64, "refractive_index_at_589_nm_by_polarisation": {"across c": 2.63, "along c": 2.65}, "birefringence_at_long_wavelengths": 0.02, "birefringence_at_589_nm": 0.025, "abbe_number": 15, "onset_of_direct_absorption_at_1_per_μm_eV": 3.39, "onset_above_band_gap_eV": 0.08, "onset_of_direct_absorption_at_10_per_μm_eV": 3.55, "direct_absorption_at_589_nm_per_μm": 0, "efficiency_of_an_ideal_solar_cell_0.5_μm_thick_by_direct_absorption_percent": 1.8}, "ground_state": {"method": "r²SCAN", "program": "dft", "energy_above_hull_meV_per_atom": 46, "magnetic_order": "antiferromagnetic", "kind_of_order_is_decided_in_this_method": false}, "notes_on_the_results": {"notes": ["Every transition is moved up by 0.76 eV, which makes the least direct gap 3.31 eV, as in HSE06. That is also its band gap.", "The transition across r²SCAN's least direct gap, at a point near k = (0, 0, 0.24), is weak: its Kane energy 2|p|²/m is 0.01 eV, as a mean over polarisations (0.02 across c and 0.00 along c). The first transition at that point whose mean Kane energy is 1 eV or more lies 1.14 eV higher.", "The polarisations' onsets lie close together: their spread, from where one reaches 1 per μm to where all do, is 0.01 eV.", "Up to 10 eV, the mean ε₂, smoothed, has a peak of 9.9 at 5.9 eV.", "The remaining notes are on the crystal's structure and ground state.", "The magnetic order is undecided, since the lowest states are too close to rank with confidence."]}, "run_times": {"this_property": ["HSE06 single point with band energies (24 atoms, 16 k-points, bands at 4 k-points, spin-polarised): 1.8 min on 32 vCPUs (AMD EPYC).", "r²SCAN single point with independent-particle optics, 2 runs (24 atoms, 96 k-points, spin-polarised): 4.4 min (1 k-point for the optics, 117 empty bands) and 2.2 h (170 empty bands) on 16 vCPUs (AMD EPYC).", "Together these used 38 vCPU-hours."]}}